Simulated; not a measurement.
{"formula": "InN", "space_group": "P6_3mc", "property": "a dopant's or impurity's charge states, levels and formation energy", "of": {"defect": "Y on In's site"}, "series": ["Guests on In's site in InN (P6_3mc)", "Y on In's site in different crystals"], "results": {"r²SCAN": {"method": {"name": "r²SCAN supercell at one k-point, searched from several starting structures in PBEsol, corrected for its size, and set against HSE06's band edges, with the energies of the states that are stable or nearly so from a larger supercell of 140 atoms at four k-points", "program": "VASP 6.6.1 for the supercells and the alignment of the band edges, and our DFT code for the host's permittivities, gap in HSE06 and competing phases, with our own scripts for the search, the relaxations and the size correction", "known_error": "As it's run here, against 16 measured levels of s and p elements on a site (12 in Si or Ge), this method was 0.09 eV off on average, or 7% of the gap (34% at worst), where guessing mid-gap is 31% off. That passed our mark. It gave no value for 2 more. For impurities of all sorts it missed our pass mark in Ge, since it lacked over a fifth of the levels and it often mistook the change from one guest to another: 29 levels were 24% of the gap off on average, and mostly too high. The tests of the method as it's run here weren't blind: the calculation, and our rules for which values count, were refined after results on those cases had been seen, though nothing was fitted to them. Formation energies were checked only for 8 interstitial 3d metals in Si, and were 0.43 eV (16%) from measured ones on average, and mostly too low.", "formation_energies": "They are VASP's, all raised by 0.02 eV, which is our DFT code's difference from it on single points at a charge of 0, each with its own elements. That is because VASP's PAW files here are lighter."}, "values": {"host_band_gap_in_HSE06_eV": 0.68, "stable_charges": [0], "transition_levels": [], "formation_energy_with_fermi_level_at_valence_band_top_eV": {"0": 0.62}, "formation_energy_with_fermi_level_in_mid_gap_eV": 0.62, "growth_for_these_energies": {"chemical_potentials_from_elements_at_0_K_eV": {"Y": -3.72, "In": 0.0}, "in_equilibrium_with": ["elemental In", "solid YN from the Materials Project"]}}, "bader_charges": {"method": "Bader's partition of r²SCAN's density in our DFT code, on VASP's structures and spins, in units of e. They are usually much smaller than formal charges.", "by_the_cell's_charge": {"0": {"guest": 2.01, "atom_that_it_replaces": 1.55, "nearest_neighbours": [{"element": "N", "count": 4, "mean_charge": -1.65, "in_the_perfect_crystal": -1.55}]}}}, "second_code": {"method": "Our DFT code repeated the stable states in r²SCAN as single points on VASP's structures and spins, with its own PAW files and its own energies of the elements. It then searched each for a lower electronic state, with the spin free and the atoms held. The structures, the band edges, any change in a larger supercell and any hydrogen-like estimate are taken from the first calculation, so those aren't checked.", "formation_energy_from_the_elements_in_mid_gap": {"VASP_eV": -3.12, "dft_eV": -3.1, "difference_as_percent": 0.7}, "search_by_charge": {"0": "It found no state more than 0.05 eV lower."}}}, "HSE06": {"method": {"name": "HSE06 supercell at one k-point, with the atoms relaxed from where r²SCAN left them after a search in PBEsol, and corrected for its size, with r²SCAN's changes of energy in a larger supercell of 140 atoms at four k-points", "program": "Our DFT code, after the semilocal runs in VASP 6.6.1, with our own scripts for the search, the relaxations and the size correction", "known_error": "As it's run here, against 18 measured levels of s and p elements on a site (13 in Si or Ge), this method was 0.08 eV off on average, or 9% of the gap (36% at worst), and mostly too high, where guessing mid-gap is 32% off. That passed our mark. For impurities of all sorts it missed our pass mark in Ge, since it lacked over a fifth of the levels and it often mistook the change from one guest to another: 30 levels were 24% of the gap off on average, and mostly too high. The tests of the method as it's run here weren't blind: the calculation, and our rules for which values count, were refined after results on those cases had been seen, though nothing was fitted to them."}, "values": {"host_band_gap_eV": 0.68, "stable_charges": [0], "transition_levels": []}}, "DD-RSH-CAM": {"method": {"name": "DD-RSH-CAM supercell at one k-point, with the atoms relaxed from where r²SCAN left them after a search in PBEsol, and corrected for its size, with r²SCAN's changes of energy in a larger supercell of 140 atoms at four k-points", "program": "Our DFT code, after the semilocal runs in VASP 6.6.1, with our own scripts for the search, the relaxations and the size correction", "known_error": "As it's run here, against 16 measured levels of s and p elements on a site (13 in Si or Ge), this method was 0.10 eV off on average, or 10% of the gap (42% at worst), and mostly too high, where guessing mid-gap is 31% off. That passed our mark. It gave no value for 2 more. For impurities of all sorts it missed our pass mark in Ge, since it lacked over a fifth of the levels and it often mistook the change from one guest to another: 30 levels were 23% of the gap off on average, and mostly too high. The tests of the method as it's run here weren't blind: the calculation, and our rules for which values count, were refined after results on those cases had been seen, though nothing was fitted to them."}, "values": {"host_band_gap_eV": 0.68, "stable_charges": [0], "transition_levels": []}}}, "agreement": "The functionals r²SCAN, HSE06 and DD-RSH-CAM agree that this defect stays neutral, with no donor or acceptor level. These results aren't independent: the hybrids start from r²SCAN's structures and spins, or from each other's, and try no other charge, and r²SCAN takes HSE06's band edges.", "formation_energy_from_the_elements_in_mid_gap": {"about": "The guest comes from its element at 0 K, and any atom that it replaces returns to its own, so no compound limits their chemical potentials. The Fermi level is in the middle of HSE06's gap, and each method has its own lowest charge there. The elements have r²SCAN's structures and magnetic orders in each method, but for weak moments and moves worth under 0.05 eV, and any change that r²SCAN found in a larger supercell is added in each. Unless it's noted otherwise, the r²SCAN and rev-vdW-DF2 values are VASP's, shifted by our DFT code's difference from it on single points in r²SCAN. The HSE06 value comes from the same code and supercells as its levels, with no dispersion forces. The rev-vdW-DF2 value comes from single points in VASP on r²SCAN's structures and spins, at each charge within 0.5 eV of the lowest in r²SCAN. HSE06's and rev-vdW-DF2's formation energies haven't been checked against measurements. HSE06's value rests on elemental Y, and a hybrid is poorly suited to a metal with partly filled d bands.", "r²SCAN": {"program": "VASP, shifted towards our DFT code", "charge": 0, "energy_eV": -3.1}, "HSE06": {"program": "our DFT code", "charge": 0, "energy_eV": -3.26, "by_charge_with_fermi_level_at_valence_band_top_eV": {"0": -3.26}}, "rev-vdW-DF2": {"program": "VASP, shifted towards our DFT code", "charge": 0, "energy_eV": -3.09}, "agreement": {"on_the_sign": "they agree", "spread_eV": 0.17, "spread_as_percent_of_the_mean_size": 5}}, "explaining_quantities": {"about": "These are for the first supercell, and the charges that came out stable, except those whose energy is only an estimate. Each functional relaxes from the last one's structure, and stops once it's predicted to gain under 8 meV more (16 in r²SCAN, after its first step), so distances may be a few hundredths of an Å off its own minimum, or still the last one's. One k-point can split bonds that should be equal, by as much as 6% for a soft centre in a narrow gap, and so a splitting of that size doesn't show a real distortion. A guest's move off its site may be false too. Orbitals are Kohn–Sham ones at the supercell's one k-point, which misses the band edges, and count from that functional's own valence-band top with no correction for the cell's charge, so they aren't transition levels. The nearest atoms needn't all be bonded.", "host_band_edges_on_r²SCAN's_structure_with_the_mean_potentials_aligned": {"r²SCAN": {"valence_band_top_eV": 0.0, "conduction_band_bottom_eV": 0.08}, "HSE06": {"valence_band_top_eV": -0.49, "conduction_band_bottom_eV": 0.19}}, "host_static_permittivity_in_HSE06_principal_values": [12.0, 12.0, 13.5], "r²SCAN": {"moments_and_shares": "within VASP's atomic spheres", "nearest_atoms_of_the_replaced_atom_Å": {"N": [2.16, 2.16, 2.16, 2.17]}, "by_charge": {"0": {"nearest_atoms_Å": {"N": [2.24, 2.24, 2.24, 2.25]}, "guest_off_its_site_Å": 0.03, "largest_move_of_a_host_atom_Å": 0.09, "the_cell's_moment_μB": 0, "highest_filled_orbital": {"eV": -0.15, "percent_on_the_guest": 1}, "lowest_empty_orbital": {"eV": 1.39, "percent_on_the_guest": 1}}}}, "HSE06": {"moments_and_shares": "Hirshfeld's and Voronoi's, in our DFT code", "nearest_atoms_of_the_replaced_atom_Å": {"N": [2.16, 2.16, 2.16, 2.17]}, "by_charge": {"0": {"nearest_atoms_Å": {"N": [2.22, 2.22, 2.22, 2.24]}, "guest_off_its_site_Å": 0.03, "largest_move_of_a_host_atom_Å": 0.07, "the_cell's_moment_μB": 0, "highest_filled_orbital": {"eV": -0.2, "percent_on_the_guest": 0}, "lowest_empty_orbital": {"eV": 2.01, "percent_on_the_guest": 1}}}}, "DD-RSH-CAM": {"moments_and_shares": "Hirshfeld's and Voronoi's, in our DFT code", "nearest_atoms_of_the_replaced_atom_Å": {"N": [2.16, 2.16, 2.16, 2.17]}, "by_charge": {"0": {"nearest_atoms_Å": {"N": [2.21, 2.22, 2.22, 2.24]}, "guest_off_its_site_Å": 0.02, "largest_move_of_a_host_atom_Å": 0.07, "the_cell's_moment_μB": 0, "highest_filled_orbital": {"eV": -0.22, "percent_on_the_guest": 0}, "lowest_empty_orbital": {"eV": 2.18, "percent_on_the_guest": 1}}}}}, "structure": {"host": {"relaxed_in": "r²SCAN", "relaxed_by": "our DFT code", "cell": {"a": 3.547, "c": 5.722}, "sites": [["In", "2b", "1/3", "2/3", 0], ["N", "2b", "1/3", "2/3", 0.3794]], "starting_structure": "a measured one from the Crystallography Open Database"}, "defect_in_r²SCAN": {"supercell_vectors_Å": [[10.642, 0.0, 0.0], [5.321, 9.217, 0.0], [0.0, 0.0, 11.444]], "the_16_nearest_atoms_from_the_guest_by_charge_Å": {"0": [["N", -1.84, -1.06, -0.69], ["N", 1.85, -1.06, -0.68], ["N", 0.01, 2.13, -0.68], ["N", 0.0, 0.0, 2.25], ["N", 0.0, 0.0, -3.48], ["In", 0.0, 2.07, -2.84], ["In", 1.8, -1.04, -2.84], ["In", -1.8, -1.04, -2.85], ["In", -3.56, 0.0, 0.03], ["In", -1.78, -3.08, 0.03], ["In", 1.78, -1.02, 2.92], ["In", -1.77, 3.1, 0.03], ["In", 1.8, -3.08, 0.03], ["In", 0.0, 2.05, 2.92], ["In", -1.78, -1.03, 2.92], ["In", 3.57, 0.0, 0.03]]}}}, "notes": {"on all the methods": ["Charges from +2 to −2 were calculated, in a supercell of 72 atoms whose images lie 10.6 Å apart. There, at one mean-value k-point, away from Γ, VASP relaxed 25 defect structures with PBEsol, and then, with r²SCAN, the best at each charge that the defect held. A relaxation stops, often at its first step in the second functional, once it is predicted to gain under 4 meV more in the first or 8 meV in the second (16 after its first step), and that gain is counted. One that runs out of steps may have up to 50 meV left. The size correction (after Kumagai and Oba) uses a static permittivity of 12.0 to 13.5 by axis, from our DFT code's perturbation theory with HSE06. That permittivity may not be converged. Of the structures in PBEsol, 4 began from random distortions, at a charge of 0. Where PBEsol left other forms near the best there, the lowest few were relaxed in r²SCAN too. Last, one in PBEsol began from the best structure of a nearby charge. That stage found no clearly lower state that is counted.", "An electron that might trap itself beside it wasn't sought.", "Only the nearest neighbours are listed, so longer bonds may be left out.", "Every value leaves out spin–orbit coupling.", "The host was relaxed with its symmetry kept. On a coarser k-mesh that both codes took, VASP's gap with the supercell's PAW files differs from our DFT code's in HSE06 by −0.010 eV (−1.4%), and in DD-RSH-CAM by +0.002 eV (+0.3%).", "DD-RSH-CAM's share of exact exchange comes from the electronic permittivity in HSE06, since r²SCAN nearly closes the gap, and wasn't made self-consistent. Fitted to the screening in the random-phase approximation on r²SCAN's bands, its inverse range is 1.35 Å⁻¹.", "The search can still miss a lower structure. In 91 settled defects of a random sample, twelve further random starting structures at each charge that they held lowered the least energy at some Fermi level by over 0.1 eV in 11, in r²SCAN's first supercell. The median of those falls was 0.4 eV (17% of the gap), and the largest 1.9 eV. Counting unstable charges too, 27 of 424 states fell by over 0.1 eV. This record's values include no such further random structures.", "To scale any error here, 0.1 eV is 15% of this crystal's gap in HSE06. The tests and other runs of ours that the methods' notes cite mostly used earlier builds of the programs."], "on r²SCAN": ["Aligned by the mean electrostatic potential, HSE06's valence-band top lies 0.49 eV below r²SCAN's, and its conduction-band bottom 0.11 eV above r²SCAN's, whose gap is 0.08 eV with the supercell's settings. Unless it is said below, a deep level stays put while those edges move, so its depth changes by that edge's shift.", "With r²SCAN, VASP also relaxed the states that are stable or nearly so in a larger supercell, of 140 atoms whose images lie 13.6 Å apart, and corrected them likewise. That changed their energies by +0.02 eV at 0. In that cell they and the perfect crystal were last relaxed with four k-points in place of one, which by itself changed their energies by up to 0.01 eV. The results include those changes, while the structures are the first cell's. Any other charge takes the change of the nearest one that was repeated. Counting from the valence-band top, the first cell alone gave no level in the gap.", "The defect is neutral at every Fermi level, with no level in the gap.", "At a charge of 0, it has 4 N at 2.24 Å, where In had 4 N at 2.16 Å.", "By these energies the crystal can't form from N₂ at 1000 K and 1 bar (−1.03 eV for N), so the growth that needs the least of that gas is taken, whether or not it is the best.", "With the Fermi level at the valence-band top, the formation energy is 2.97 eV at a charge of +2. By these runs that charge is never stable, and in a larger cell the defect may not keep it.", "The chemical potentials rest on energies at 0 K in r²SCAN, by our DFT code, of the elements, the host and any competing phases, each relaxed within its symmetry and searched for lower magnetic states in small cells. Those phases were picked from lists of known and predicted crystals by earlier calculations and learned potentials' estimates, so one may have been missed. Unmeasured cells that seem to be only the host with a little of the guest weren't counted."], "on HSE06": ["Our DFT code then relaxed the perfect cell and three of the defect's structures in HSE06, on the same lattice. The perfect cell's atoms hardly moved. The valence-band top and the gap of 0.68 eV are HSE06's by our DFT code for the crystal's own cell, whose atoms were relaxed likewise, but on a k-mesh and with its symmetry kept. That hardly changed the gap.", "At each structure's end our DFT code searched for a lower electronic state, with the net spin free. The atoms were held in that search, so it can miss a state that is lower only once they have moved. For the states that count it found none more than 0.03 eV lower.", "With r²SCAN, VASP also relaxed the states that are stable or nearly so in a larger supercell, of 140 atoms whose images lie 13.6 Å apart, and corrected them likewise. That changed their energies by +0.02 eV at 0. In that cell they and the perfect crystal were last relaxed with four k-points in place of one, which by itself changed their energies by up to 0.01 eV. HSE06 wasn't run in that cell, and its energies at those charges are given the same changes. Any other charge takes the change of the nearest one that was repeated.", "The defect is neutral at every Fermi level, with no level found in the gap. No positive state was found to be stable in the gap. No negative state was found to be stable in the gap.", "Counting from the valence-band top, the study from r²SCAN's energies, in the same gap, has no level in the gap.", "At a charge of 0, it has 4 N at 2.22 to 2.24 Å, where In had 4 N at 2.16 Å.", "The defect's own relaxation in HSE06 gained 0.05 eV at +2, 0.05 eV at +1 and 0.00 eV at 0."], "on DD-RSH-CAM": ["Our DFT code then relaxed the perfect cell and three of the defect's structures in DD-RSH-CAM, on the same lattice. The perfect cell's atoms hardly moved. The valence-band top and the gap of 0.68 eV are DD-RSH-CAM's by our DFT code for the crystal's own cell, whose atoms were relaxed likewise, but on a k-mesh and with its symmetry kept. That hardly changed the gap. DD-RSH-CAM's share of exact exchange falls from 100% at short range to 14% at long range, which is the inverse of the crystal's electronic permittivity, and is half way between at 0.4 Å.", "At each structure's end our DFT code searched for a lower electronic state, with the net spin free. The atoms were held in that search, so it can miss a state that is lower only once they have moved. For the states that count it found none more than 0.03 eV lower.", "With r²SCAN, VASP also relaxed the states that are stable or nearly so in a larger supercell, of 140 atoms whose images lie 13.6 Å apart, and corrected them likewise. That changed their energies by +0.02 eV at 0. In that cell they and the perfect crystal were last relaxed with four k-points in place of one, which by itself changed their energies by up to 0.01 eV. DD-RSH-CAM wasn't run in that cell, and its energies at those charges are given the same changes. Any other charge takes the change of the nearest one that was repeated.", "The defect is neutral at every Fermi level, with no level found in the gap. No positive state was found to be stable in the gap. No negative state was found to be stable in the gap.", "Counting from the valence-band top, the study from r²SCAN's energies, in HSE06's gap of 0.7 eV, has no level in the gap.", "At a charge of 0, it has 4 N at 2.21 to 2.24 Å, where In had 4 N at 2.16 Å.", "The defect's own relaxation in DD-RSH-CAM gained 0.07 eV at +2, 0.08 eV at +1 and 0.01 eV at 0."]}, "run_times": ["HSE06 single point, with a search for lower states, in our DFT code (72 atoms): 301 s on 8 vCPUs (AMD EPYC).", "HSE06 relaxation, with a search for lower states, in our DFT code, 4 runs (72 atoms): 306 to 825 s each on 8 vCPUs (AMD EPYC, Intel Xeon).", "HSE06 band edges of the host in our DFT code (4 atoms): 7 s on 16 vCPUs (AMD EPYC).", "HSE06 relaxation of the host's own cell in our DFT code (4 atoms): 11 s on 8 vCPUs (AMD EPYC).", "DD-RSH-CAM single point, with a search for lower states, in our DFT code (72 atoms): 409 s on 8 vCPUs (AMD EPYC).", "DD-RSH-CAM relaxation, with a search for lower states, in our DFT code, 4 runs (72 atoms): 298 to 1,919 s each on 8 vCPUs (AMD EPYC, Intel Xeon).", "DD-RSH-CAM band edges of the host in our DFT code, 2 runs (4 atoms): 10 to 19 s each on 16 vCPUs (AMD EPYC, Intel Xeon).", "DD-RSH-CAM relaxation of the host's own cell in our DFT code (4 atoms): 12 s on 8 vCPUs (AMD EPYC).", "HSE06 single point of a reference in our DFT code, 2 runs (1 to 2 atoms): 24 to 66 s each on 8 vCPUs (AMD EPYC, Intel Xeon).", "r²SCAN single point, with a search for lower states, in our DFT code, 2 runs (72 atoms): 47 to 78 s each on 8 vCPUs (AMD EPYC, Intel Xeon).", "r²SCAN single point of a reference in our DFT code, 2 runs (1 to 2 atoms): 5 to 10 s each on 8 vCPUs (AMD EPYC, Intel Xeon)."]}